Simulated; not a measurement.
{"formula": "Ag2Zn3F8", "space_group": "C2/m", "property": "orbital make-up of the electronic states", "method": {"name": "r²SCAN, with Löwdin's projections of the states", "program": "our DFT code", "known_error": "In our tests on 61 crystals, our DFT code and VASP agreed within 0.05 eV on a centre and 1 point on a share nine times in ten, but another choice of orbitals often changes a share by 10 to 60% of itself, and typically moves a centre by 0.1 eV, or by 0.3 for an early metal's d and 0.7 for a metal's p."}, "notes": ["Our DFT code projects the states on free atoms' orbitals, made orthogonal by Löwdin's method, and our own script averages over energy, so counts and shares are approximate.", "A shell's centre is the mean energy of the middle 80% of its filled states, over all its element's atoms, and its marks are the means around their 10% and 90% points. Its count includes its share of the bonds, so a formally empty shell has one too.", "What a shell has below the lowest energy that is counted, as in the 2s bands of N, O and F, is left out, so its count can be short.", "In our tests against measurement (in arXiv:1505.05245 and arXiv:2007.11150), r²SCAN put the d states of Zn and Cd 1.6 to 3.2 eV too high.", "Energies are from the valence-band top, and states are counted down to −12 eV, or −17 for Zn 3d. A shell may have gaps between its marks, so its centre is a mean and needn't be a level. Weight in a distant band can pull a mark far out, and the centre too.", "The shares of the highest filled and the lowest empty state are means over any states that are degenerate with them. Those within 0.3 eV can differ, since a flatter band nearby can outweigh that state.", "The remaining notes are on the crystal's structure and ground state.", "r²SCAN puts Cu's and Ag's filled d levels too high, so such a compound's gap is typically 1 to 2 eV too narrow, and can close."], "caution": "Some of these results are doubtful; see the notes after them.", "structure": {"cell": {"a": 10.942, "b": 6.244, "c": 5.277, "beta": 92.03}, "sites": [["Ag", "4i", 0.2786, 0, 0.9839], ["Zn", "2a", 0, 0, 0], ["Zn", "4h", 0, 0.2585, 0.5], ["F", "4i", 0.0974, 0, 0.6749], ["F", "4i", 0.3969, 0, 0.3633], ["F", "8j", 0.0988, 0.223, 0.1886]], "relaxed_in": "r²SCAN", "starting_structure": "a calculated one from the Alexandria database"}, "values": {"filled_shells": {"Ag 4d": {"electrons_per_atom": 9.9, "centre_eV": -0.83, "lower_mark_eV": -2.5, "upper_mark_eV": -0.2}, "Zn 3d": {"electrons_per_atom": 10.0, "centre_eV": -4.24, "lower_mark_eV": -5.8, "upper_mark_eV": -2.1}, "F 2p": {"electrons_per_atom": 5.8, "centre_eV": -3.94, "lower_mark_eV": -5.9, "upper_mark_eV": -1.8}}, "shares_within_0.3_eV_of_the_valence_band_top_percent": {"Ag 4d": 77, "F 2p": 20, "Zn 3d": 2, "the rest": 1}, "shares_within_0.3_eV_of_the_conduction_band_bottom_percent": {"F 2p": 3, "Ag 4d": 1, "the rest": 96}, "shares_of_the_highest_filled_state_percent": {"Ag 4d": 77, "F 2p": 20, "Zn 3d": 2, "the rest": 1}, "shares_of_the_lowest_empty_state_percent": {"Ag 4d": 1, "F 2p": 1, "the rest": 98}}, "ground_state": {"method": "r²SCAN", "program": "our DFT code", "energy_above_hull_meV_per_atom": 57, "magnetic_order": "none"}, "notes_on_the_results": {"notes": ["The rest of the states lies in shells that aren't named, such as most elements' outer s, or in no orbital, as between the atoms. At the conduction-band bottom it is so large that the named shells are a poor description. Most metals' empty p shells aren't projected on, so their neighbours' counts and shares take in part of that weight."]}, "run_times": {"this_property": ["Our DFT code, r²SCAN single point with density of states (13 atoms, 5×5×5 k-mesh, 1,100-point k-mesh for the density of states): 20 s on 16 vCPUs (AMD EPYC)."]}}